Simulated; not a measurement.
{"material": "Hf0.5Zr0.5O2 with Ba on 6.25% of the cation sites and Ta on 12.5% of the cation sites, stress-free", "series": ["Hf0.5Zr0.5O2 with 2 X on cation sites and 4 Ta on cation sites, in a cell of 32 formula units, stress-free: the element X changes", "Hf0.5Zr0.5O2 with n Ba on cation sites and 2n Ta on cation sites, in a cell of 32 formula units, stress-free: the number n changes", "Fluorite oxides with 2 Ba on cation sites and 4 Ta on cation sites, in a cell of 32 formula units, stress-free: the host changes"], "method": "Plane-wave PAW DFT in our DFT code, with static nuclei, in a neutral periodic cell of 32 formula units, Hf13Zr13Ta4Ba2O64. Structures were searched with the learned potential PET-MAD, which also proposed the steps, and relaxed on r²SCAN+rVV10's forces at the k-point (¼, ¼, ¼). Values in r²SCAN, PBEsol and LDA are each relaxed again in that functional, on its own lattice, and HSE06's are single points on the r²SCAN+rVV10 structures. Energies, gaps and charges are taken on four k-points that include Γ, after a search for lower electronic states, which also tries spin in the main method, and in the others if the gap is narrow. A gap is between the last filled and the first empty level there, a defect's included. The smooth cutoff is centred at 570 eV, or 510 eV in HSE06. The cell's edges are free and its angles held, but for the monoclinic phase's own. The polar phase's long axis is a, its polar and spacer layers alternate along b, and its polar axis is c. Space groups are those of the pure oxides. Each phase was tested for a plateau by relaxing its atoms further, towards 0.001 eV/Å, and then its cell if they moved, and any fall of over 0.5 meV per formula unit was kept. The cations are in one fixed quasi-random arrangement. Coordinations are Hoppe's effective ones, with their weighted bond lengths. The search for the tetragonal phase leans against forms in which Hf and Zr lose their eighth bond, and of two searches for a sevenfold phase, one that keeps it whole is preferred to one that half collapses. Two cells' levels are lined up by the mean electrostatic potential at their O atoms. There is no vibrational, surface or interface energy.", "known_errors": ["The checks against measurements give mean differences, for r²SCAN+rVV10 unless another method is named. Our marks were set beforehand. A value's is in brackets, and changes between compositions or stresses have to be within 50% of their size, with 80% going the right way.", "The polar phase's lattice constants, against measured ones of HfO2 with Ce, Y or Zr and of ZrO2: 0.6% off on 16 values (mark 1%). This met our marks.", "The HSE06 gap, against a film of Hf0.5Zr0.5O2: 6% too high on 1 value (mark 10%). This met our marks.", "The tetragonal phase's energy over the monoclinic's at 0 K, against the heats of that change in hot HfO2 and ZrO2: 28% too high on 2 values (mark 30%); the change is 98% off. This missed our marks.", "Whether the dopants with which one lab found a high remanent polarisation (Y, La, Sr, Ba, Nd, Sm and Er) favour polar over monoclinic HfO2, at 6.25%, more than those with a low one (Al, Ga, In, Mg, Co and Ni): 42 of 42 pairs go the right way. This met our marks. The order within either group wasn't tested.", "Which way HfO2's phases move with more Y, Sr, Ba, Mg or Ce, against experiment: 5 of 6 go the right way. This met our marks. The wrong one is Mg's.", "Other dopants weren't checked, nor the effects of vacancies or strain.", "VASP's r²SCAN+rVV10 differs by 6% on 23 energies (of 36 meV per formula unit on average).", "In undoped crystals, on 33 energies (of 47 meV per formula unit on average), the differences from the RPA are 6% for r²SCAN+rVV10, 33% for r²SCAN, 13% for PBEsol, 35% for LDA and 50% for HSE06.", "A doped cell's stress-free phases are searched twice, the second time harder. So a lower form may remain.", "Another quasi-random arrangement of the dopants changed 84 energies between phases by 24% on average, and 28 meV per formula unit at most."], "doubts": ["Some of these results are doubtful; see the notes after them."], "energy_over_the_polar_phase_meV_per_formula_unit": {"monoclinic (P2₁/c)": {"r²SCAN+rVV10": -41.8, "r²SCAN": -65.7, "PBEsol": -59.9, "LDA": -46.2, "HSE06": -83.6, "methods_agree_on_the_sign": "yes"}, "antipolar orthorhombic (Pbca)": {"r²SCAN+rVV10": -19.1, "r²SCAN": -14.8, "PBEsol": -16.1, "LDA": -18.5, "HSE06": -12.7, "methods_agree_on_the_sign": "yes"}, "non-polar orthorhombic (Pbcn)": {"r²SCAN+rVV10": 10.8, "r²SCAN": -24.4, "PBEsol": 9.7, "HSE06": -48.0, "methods_agree_on_the_sign": "no among these, but there is no value in LDA"}}, "lowest_of_these": {"r²SCAN+rVV10": "monoclinic", "r²SCAN": "monoclinic", "PBEsol": "monoclinic", "LDA": "monoclinic", "HSE06": "monoclinic"}, "r²SCAN+rVV10_over_the_polar_phase_in_two_other_quasi_random_arrangements_searched_once_meV_per_formula_unit": [{"monoclinic": -22.5, "antipolar": -16.3, "tetragonal": 17.6, "Pbcn": 22.0}, {"monoclinic": -13.5, "antipolar": -15.8, "tetragonal": 10.0, "Pbcn": 32.7}], "changes": {"from": "Hf0.5Zr0.5O2, stress-free", "the monoclinic (P2₁/c) phase's energy over the polar phase's, in meV per formula unit": {"r²SCAN+rVV10": -2.9, "r²SCAN": -10.0, "PBEsol": -3.5, "LDA": -2.0, "HSE06": -18.0, "methods_agree_on_the_sign": "too close to tell"}, "the antipolar orthorhombic (Pbca) phase's energy over the polar phase's, in meV per formula unit": {"r²SCAN+rVV10": -2.3, "r²SCAN": -1.8, "PBEsol": -2.1, "LDA": -2.6, "HSE06": -2.2, "methods_agree_on_the_sign": "too close to tell"}, "the non-polar orthorhombic (Pbcn) phase's energy over the polar phase's, in meV per formula unit": {"r²SCAN+rVV10": -77.5, "r²SCAN": -70.9, "PBEsol": -75.8, "HSE06": -67.5, "methods_agree_on_the_sign": "yes among these, but there is no value in LDA"}, "the polar phase's gap, in eV": {"r²SCAN+rVV10": -1.05, "r²SCAN": -1.0, "PBEsol": -0.93, "LDA": -1.06, "HSE06": -1.12, "methods_agree_on_the_sign": "yes"}, "the polar phase's last filled and first empty levels, in eV": {"HSE06": [0.57, -0.55]}}, "phases": {"polar orthorhombic (Pca2₁)": {"search": "PET-MAD relaxed 51 starts, of which 50 kept this phase, and r²SCAN+rVV10 refined 2.", "r²SCAN+rVV10": {"a_b_c_A": [5.287, 5.079, 5.086], "volume_per_cation_site_A3": 34.14, "by_element": {"Ta": {"coordination": 6.5, "bond_A": 2.043, "bader_charge_e": 3.03}, "Hf": {"coordination": 6.6, "bond_A": 2.132, "bader_charge_e": 2.73}, "Zr": {"coordination": 6.6, "bond_A": 2.145, "bader_charge_e": 2.68}, "Ba": {"coordination": 6.8, "bond_A": 2.508, "bader_charge_e": 1.53}, "O": {"coordination": 3.2, "bond_A": 2.124, "bader_charge_e": -1.34}}, "mean_anion_shifts_from_fluorite_A": {"tetragonal_along_a": 0.368, "polar_along_c": 0.298, "antipolar_along_c": 0.302}, "rms_shift_from_the_pure_phase_A": 0.19}, "r²SCAN": {"a_b_c_A": [5.308, 5.093, 5.104]}, "PBEsol": {"a_b_c_A": [5.278, 5.076, 5.081]}, "LDA": {"a_b_c_A": [5.23, 5.035, 5.035]}, "gap_eV": {"r²SCAN+rVV10": 3.53, "r²SCAN": 3.58, "PBEsol": 3.1, "LDA": 2.99, "HSE06": 4.6}}, "monoclinic (P2₁/c)": {"search": "PET-MAD relaxed 51 starts, of which 51 kept this phase, and r²SCAN+rVV10 refined 2.", "r²SCAN+rVV10": {"a_b_c_A": [5.424, 5.195, 5.148], "angles_deg": [90.0, 90.0, 98.3], "volume_per_cation_site_A3": 35.88, "by_element": {"Ta": {"coordination": 6.0, "bond_A": 2.01, "bader_charge_e": 3.02}, "Hf": {"coordination": 6.3, "bond_A": 2.114, "bader_charge_e": 2.72}, "Zr": {"coordination": 6.3, "bond_A": 2.131, "bader_charge_e": 2.68}, "Ba": {"coordination": 7.3, "bond_A": 2.53, "bader_charge_e": 1.55}, "O": {"coordination": 3.0, "bond_A": 2.11, "bader_charge_e": -1.33}}}, "r²SCAN": {"a_b_c_A": [5.442, 5.209, 5.162], "angles_deg": [90.0, 90.0, 98.3]}, "PBEsol": {"a_b_c_A": [5.314, 5.165, 5.205], "angles_deg": [90.0, 90.0, 98.8]}, "LDA": {"a_b_c_A": [5.247, 5.113, 5.176], "angles_deg": [90.0, 90.0, 98.9]}, "gap_eV": {"r²SCAN+rVV10": 3.82, "r²SCAN": 3.84, "PBEsol": 3.13, "LDA": 3.14, "HSE06": 4.94}, "last_filled_and_first_empty_levels'_shifts_from_the_polar_phase_eV": {"HSE06": [-0.21, 0.14]}}, "antipolar orthorhombic (Pbca)": {"search": "PET-MAD relaxed 51 starts, of which 51 kept this phase, and r²SCAN+rVV10 refined 2.", "r²SCAN+rVV10": {"a_b_c_A": [5.272, 5.043, 5.098], "volume_per_cation_site_A3": 33.89, "by_element": {"Ta": {"coordination": 6.4, "bond_A": 2.038, "bader_charge_e": 3.02}, "Hf": {"coordination": 6.7, "bond_A": 2.137, "bader_charge_e": 2.73}, "Zr": {"coordination": 6.7, "bond_A": 2.15, "bader_charge_e": 2.68}, "Ba": {"coordination": 7.0, "bond_A": 2.512, "bader_charge_e": 1.53}, "O": {"coordination": 3.2, "bond_A": 2.127, "bader_charge_e": -1.34}}}, "r²SCAN": {"a_b_c_A": [5.283, 5.059, 5.115]}, "PBEsol": {"a_b_c_A": [5.264, 5.039, 5.091]}, "LDA": {"a_b_c_A": [5.224, 5.0, 5.044]}, "gap_eV": {"r²SCAN+rVV10": 3.38, "r²SCAN": 3.39, "PBEsol": 2.93, "LDA": 2.89, "HSE06": 4.46}, "last_filled_and_first_empty_levels'_shifts_from_the_polar_phase_eV": {"HSE06": [0.04, -0.1]}}, "tetragonal (P4₂/nmc)": {"search": "PET-MAD relaxed 59 starts, of which 59 kept this phase, and r²SCAN+rVV10 refined 4.", "not_found": "In r²SCAN+rVV10 it distorted past our own limits for counting it as that phase. It ended 0.42 Å rms from the pure tetragonal phase, with 7 atoms over 0.7 Å from its sites, and 15% of the way to the monoclinic phase. That end lies at -12.8 meV per formula unit from the polar phase."}, "non-polar orthorhombic (Pbcn)": {"search": "PET-MAD relaxed 51 starts, of which 51 kept this phase, and r²SCAN+rVV10 refined 8.", "r²SCAN+rVV10": {"a_b_c_A": [5.662, 4.963, 5.236], "volume_per_cation_site_A3": 36.78, "by_element": {"Ta": {"coordination": 5.7, "bond_A": 1.991, "bader_charge_e": 3.04}, "Hf": {"coordination": 5.9, "bond_A": 2.097, "bader_charge_e": 2.73}, "Zr": {"coordination": 5.7, "bond_A": 2.092, "bader_charge_e": 2.69}, "Ba": {"coordination": 7.1, "bond_A": 2.573, "bader_charge_e": 1.57}, "O": {"coordination": 2.7, "bond_A": 2.078, "bader_charge_e": -1.34}}}, "r²SCAN": {"a_b_c_A": [5.708, 4.962, 5.258]}, "PBEsol": {"a_b_c_A": [5.662, 4.959, 5.23]}, "gap_eV": {"r²SCAN+rVV10": 4.16, "r²SCAN": 4.15, "PBEsol": 3.68, "HSE06": 5.26}, "last_filled_and_first_empty_levels'_shifts_from_the_polar_phase_eV": {"HSE06": [-0.58, 0.09]}}}, "r²SCAN+rVV10_structure_of_the_polar_phase": {"cell_A": [[10.575, 0.0, 0.0], [0.0, 10.158, 0.0], [0.0, 0.0, 10.172]], "fractional_positions": {"Ta": "0.0123 0.0096 0.0029; 0.5192 0.5121 0.5028; 0.4766 0.7433 0.7508; 0.7306 0.5188 0.2410", "Hf": "0.0162 0.0062 0.4990; 0.9783 0.2411 0.7497; 0.0159 0.5062 0.5028; 0.9854 0.7378 0.2482; 0.2653 0.2373 0.5097; 0.2631 0.7424 0.4978; 0.4814 0.2429 0.7547; 0.5163 0.5195 0.9936; 0.4859 0.7476 0.2551; 0.7332 0.0072 0.7495; 0.7632 0.2406 0.9962; 0.7651 0.2370 0.4992; 0.7690 0.7481 0.9963", "Zr": "0.9854 0.2395 0.2534; 0.0108 0.5067 0.9972; 0.9872 0.7397 0.7468; 0.2374 0.0160 0.2498; 0.2334 0.0081 0.7523; 0.2604 0.2337 0.0031; 0.2297 0.5044 0.7538; 0.2586 0.7446 0.0072; 0.5174 0.0068 0.9982; 0.5125 0.0097 0.4996; 0.7386 0.0003 0.2534; 0.7340 0.5068 0.7495; 0.7675 0.7406 0.4988", "Ba": "0.2502 0.4946 0.2446; 0.4998 0.2508 0.2432", "O": "0.1202 0.1275 0.1153; 0.1150 0.1435 0.3772; 0.1309 0.1437 0.6293; 0.1035 0.1353 0.8760; 0.0353 0.4021 0.1681; 0.1719 0.4008 0.4674; 0.0543 0.4141 0.6959; 0.1809 0.4110 0.9397; 0.1121 0.6576 0.1139; 0.1072 0.6499 0.3846; 0.1362 0.6422 0.6266; 0.1144 0.6446 0.8724; 0.0589 0.9111 0.1730; 0.1786 0.9084 0.4348; 0.0664 0.9082 0.6790; 0.1795 0.9159 0.9348; 0.3714 0.0660 0.1087; 0.3624 0.0994 0.3893; 0.3846 0.1051 0.6315; 0.3670 0.1092 0.8711; 0.2753 0.2729 0.1882; 0.4237 0.3596 0.4680; 0.3095 0.3314 0.7009; 0.4343 0.3439 0.9469; 0.4027 0.6380 0.1080; 0.3900 0.6122 0.3970; 0.3918 0.6075 0.6336; 0.3618 0.6103 0.8727; 0.3050 0.8305 0.1982; 0.4290 0.8443 0.4330; 0.3159 0.8353 0.6816; 0.4298 0.8423 0.9123; 0.6550 0.1182 0.1119; 0.6340 0.1284 0.3902; 0.6302 0.1412 0.6322; 0.6166 0.1495 0.8755; 0.5628 0.4637 0.1822; 0.6718 0.4106 0.4277; 0.5621 0.4149 0.6805; 0.6815 0.4152 0.9302; 0.6476 0.6618 0.1233; 0.6215 0.6383 0.3726; 0.6290 0.6426 0.6217; 0.6083 0.6528 0.8661; 0.5649 0.9080 0.1802; 0.6755 0.8951 0.4259; 0.5629 0.8964 0.6836; 0.6837 0.9067 0.9218; 0.8897 0.1118 0.1189; 0.8704 0.1026 0.3744; 0.8806 0.1054 0.6239; 0.8646 0.0987 0.8763; 0.7875 0.3457 0.1847; 0.9246 0.3407 0.4314; 0.8092 0.3370 0.6802; 0.9247 0.3375 0.9248; 0.8728 0.5988 0.1268; 0.8597 0.6021 0.3697; 0.8831 0.6051 0.6244; 0.8623 0.6129 0.8742; 0.8223 0.8407 0.1733; 0.9285 0.8428 0.4263; 0.8162 0.8412 0.6798; 0.9389 0.8476 0.9330"}}, "notes_on_the_results": {"doubts": ["The cell that is listed as the monoclinic phase is strongly distorted, and lies 28% of the way to the tetragonal phase.", "In LDA, the Pbcn phase relaxed to a structure nearer to the polar phase. It ended 0.25 Å rms from the pure polar phase, with 2 atoms over 0.7 Å from its sites, and 16% of the way to the tetragonal phase."]}, "run_times": ["one phase's search with PET-MAD, and its r²SCAN+rVV10 relaxations in our DFT code, 20 runs (96 atoms): 163 to 1,143 s each on 8 vCPUs (AMD EPYC, AMD EPYC 9755, Intel Xeon).", "tighter r²SCAN+rVV10 relaxations of the phases in our DFT code, 14 runs (96 atoms): 64 to 102 s each on 8 vCPUs (AMD EPYC 9755).", "r²SCAN+rVV10 single points in our DFT code, with a search for lower electronic states and Bader charges (96 atoms): 1,861 s on 8 vCPUs (AMD EPYC 9755).", "the phases, bands and saddle relaxed again in r²SCAN, in our DFT code, with steps from PET-MAD (96 atoms): 2,437 s on 8 vCPUs (AMD EPYC 9755).", "tighter r²SCAN relaxations of the phases in our DFT code (96 atoms): 279 s on 8 vCPUs (AMD EPYC 9755).", "r²SCAN single points in our DFT code, with a search for lower electronic states (96 atoms): 735 s on 8 vCPUs (AMD EPYC 9755).", "the phases, bands and saddle relaxed again in PBEsol, in our DFT code, with steps from PET-MAD (96 atoms): 1,669 s on 8 vCPUs (AMD EPYC 9755).", "tighter PBEsol relaxations of the phases in our DFT code (96 atoms): 202 s on 8 vCPUs (AMD EPYC 9755).", "PBEsol single points in our DFT code, with a search for lower electronic states (96 atoms): 205 s on 8 vCPUs (AMD EPYC 9755).", "the phases, bands and saddle relaxed again in LDA, in our DFT code, with steps from PET-MAD (96 atoms): 2,504 s on 8 vCPUs (AMD EPYC 9755).", "tighter LDA relaxations of the phases in our DFT code (96 atoms): 139 s on 8 vCPUs (AMD EPYC 9755).", "LDA single points in our DFT code, with a search for lower electronic states (96 atoms): 140 s on 8 vCPUs (Intel Xeon 6975P-C).", "HSE06 single points in our DFT code, with a search for lower electronic states, 2 runs (96 atoms): 72 to 87 s each on one H100.", "r²SCAN+rVV10 single points in our DFT code, with a search for lower electronic states, 3 runs (96 atoms): 199 to 286 s each on 8 vCPUs (AMD EPYC 9755)."]}